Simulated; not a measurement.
{"formula": "NbOCl3", "space_group": "P-42_1m", "property": "dielectric response", "method": {"name": "r²SCAN perturbation theory for the field, and r²SCAN+rVV10 finite displacements for the vibrations, at 0 K", "program": "dft", "known_error": "In our tests against measurements, in r²SCAN, electronic permittivities under 5, in transition metals' compounds, were typically 10% off (4 crystals), and static ones under 20 were 4% off (85, mostly measured at room temperature)."}, "notes": ["The indices and the reflectance, at normal incidence, hold well below the gap and above the vibrations, and the polarisability is by Clausius and Mossotti's relation. A single permittivity is a mean over directions, and the single index and the reflectance follow from the mean electronic permittivity. The principal indices are listed lowest first, and the birefringence is their spread.", "Tensors have x along a and y in the plane of a and b, and a Born tensor is that of the atom at its site's listed position, with a row for each direction of the field. An element's sites are numbered in the structure's order.", "The listed frequencies are harmonic, at Γ and transverse, with each degenerate set given once. Stability away from Γ wasn't calculated.", "The static permittivity is for a cell that keeps its shape, so it leaves out any part from a piezoelectric strain.", "The remaining notes are on the crystal's structure and ground state.", "The gap of a halide in r²SCAN+rVV10 is typically 25 to 35% too narrow, by our tests."], "values": {"static_permittivity": 6.94, "electronic_permittivity": 3.85, "ionic_permittivity": 3.09, "refractive_index": 1.96, "principal_refractive_indices": [1.933, 1.933, 2.02], "birefringence": 0.086, "reflectance_below_the_gap": 0.106, "electronic_polarisability_Å3_per_formula_unit": 13.3, "static_permittivity_tensor": [[5.59, 0, 0], [0, 5.59, 0], [0, 0, 9.64]], "electronic_permittivity_tensor": [[3.74, 0, 0], [0, 3.74, 0], [0, 0, 4.08]], "born_charges_e": [{"site": "Nb", "mean": 5.47, "tensor": [[4.4, 0.41, 0.43], [0.41, 4.4, 0.43], [0.25, 0.25, 7.61]]}, {"site": "O", "mean": -2.67, "tensor": [[-0.77, -0.18, -0.33], [-0.18, -0.77, -0.33], [-0.19, -0.19, -6.45]]}, {"site": "Cl1", "mean": -1.11, "tensor": [[-1.43, 0.41, -0.04], [0.41, -1.43, -0.04], [-0.02, -0.02, -0.45]]}, {"site": "Cl2", "mean": -0.85, "tensor": [[-0.3, 0, 0], [0.15, -1.89, -0.18], [0.02, -0.13, -0.35]]}], "infrared_active_frequencies_cm-1": [48, 66, 89, 108, 116, 129, 131, 132, 138, 148, 158, 233, 273, 284, 286, 287, 300, 395, 419, 422, 646, 649], "permittivity_that_each_adds": [0.0, 0.0, 0.01, 0.01, 0.01, 0.04, 0.0, 0.0, 0.04, 0.02, 0.69, 0.11, 0.54, 0.02, 0.0, 0.07, 0.04, 0.26, 0.15, 0.0, 0.01, 1.05], "other_optical_frequencies_cm-1": [26, 42, 60, 70, 93, 101, 106, 119, 125, 135, 160, 196, 199, 283, 285, 286, 298, 382, 417, 426, 649], "highest_polar_longitudinal_frequency_cm-1": 869}, "structure": {"cell": {"a": 10.84, "c": 3.879}, "sites": [["Nb", "4e", 0.1276, 0.6276, 0.2025], ["O", "4e", 0.1154, 0.6154, 0.746], ["Cl", "4e", 0.3939, 0.8939, 0.7393], ["Cl", "8f", 0.107, 0.8363, 0.2532]], "relaxed_in": "r²SCAN+rVV10", "starting_structure": "a measured one from the Crystallography Open Database"}, "ground_state": {"method": "r²SCAN+rVV10", "program": "dft", "energy_above_hull_meV_per_atom": 0, "magnetic_order": "none"}, "notes_on_the_results": {"notes": ["Of the 3.09 that the ions add to the mean permittivity, 1.05 comes from the vibration at 649 cm⁻¹ (kinetic energy 90% O), 0.69 from that at 158 cm⁻¹ (57% Cl and 41% Nb) and 0.54 from that at 273 cm⁻¹ (46% O, 33% Cl and 21% Nb). The polar vibrations' mean frequency, weighted by what each adds and taken over inverse squares, is 254 cm⁻¹. That leaves out those under 138 cm⁻¹, which together add only 0.08.", "The lowest optical vibration's kinetic energy is 48% Cl and 45% Nb, and the highest one's 90% O."]}, "run_times": {"this_property": ["r²SCAN+rVV10 finite-difference Γ-point phonons with their ground state (20 atoms, 24 k-points): 59 s on 16 vCPUs (AMD EPYC).", "r²SCAN DFPT permittivity and Born charges with their ground state (20 atoms, 24 k-points, further k-points of its own for the field's response): 27 s on 16 vCPUs (AMD EPYC).", "Together these used 23 vCPU-minutes."]}}